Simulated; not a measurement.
{"formula": "YScO3", "space_group": "Ibca", "property": "point defect", "of": {"defect": "Sc on Y's site", "site": ["Y", "8e", 0, 0.25, 0.0361]}, "method": {"name": "r²SCAN supercell at one k-point, searched from several starting structures in PBEsol, corrected for its size, and set against HSE06's band edges, with the energies of the states that are stable or nearly so from a larger supercell of 160 atoms", "program": "VASP 6.6.1, with our DFT code for the band edges and the permittivity, and pydefect 0.10.1 for the correction", "known_error": "This sort of defect wasn't checked systematically, but donors' levels deeper than 0.1 eV were 0.4 eV from measured ones on average, and anion vacancies' 0.6 eV; formation energies were 0.5 eV off for Schottky and Frenkel pairs, nearly all in halides, and a like calculation of neutral oxygen vacancies was 0.8 eV off; those tests had no larger supercell."}, "notes": ["Where Sc has a partly filled d or f shell, its levels are less sure, since r²SCAN misplaces such a shell.", "O₂ is taken as no richer than at 1000 K and 1 bar, and all else is at 0 K.", "The remaining notes are on the crystal's structure and ground state.", "The gap in r²SCAN is typically 20 to 30% too narrow, by our tests."], "caution": "Some of these results are doubtful; see the notes after them.", "structure": {"cell": {"a": 10.187, "b": 10.213, "c": 10.293}, "sites": [["Y", "8d", 0.25, 0.0322, 0], ["Y", "8e", 0, 0.25, 0.0361], ["Sc", "8b", 0.25, 0.25, 0.25], ["Sc", "8c", 0.4626, 0, 0.25], ["O", "16f", 0.1098, 0.1505, 0.8744], ["O", "16f", 0.1163, 0.1082, 0.1616], ["O", "16f", 0.1577, 0.1224, 0.6182]], "relaxed_in": "r²SCAN", "starting_structure": "an ordered model of a disordered alloy, made by putting other elements into a structure from the Materials Project or the Crystallography Open Database and relaxing it with the learned potential PET-OMat"}, "values": {"host_band_gap_eV": 5.62, "stable_charges": [0], "further_charges_may_be_stable": true, "transition_levels": [], "formation_energy_with_fermi_level_at_valence_band_top_eV": {"0": 0.03}, "formation_energy_with_fermi_level_in_mid_gap_eV": 0.03, "growth_for_these_energies": {"favours_the_defect": "most", "chemical_potentials_from_elements_at_0_K_eV": {"Sc": -7.99, "Y": -8.04}, "in_equilibrium_with": ["the phases into which the crystal would decompose, in its place", "solid Sc₂O₃ from the Materials Project", "solid Y₃ScO₆ (structure by analogy)"]}}, "ground_state": {"method": "r²SCAN", "program": "our DFT code", "energy_above_hull_meV_per_atom": 38, "magnetic_order": "none"}, "notes_on_the_results": {"notes": ["Charges from +2 to −2 were calculated, in a supercell of 80 atoms whose images lie 10.2 Å apart. There, at one mean-value k-point, away from Γ, VASP relaxed 65 defect structures with PBEsol, and then, with r²SCAN, the best at each charge that the defect held. A relaxation stops, often at its first step in the second functional, once it is predicted to gain under 4 meV more in the first or 8 meV in the second, and that gain is counted. One that runs out of steps may have up to 50 meV left. The size correction (after Kumagai and Oba) uses a static permittivity of 14.6 to 17.7 by axis. Each of two sites of Y had its own search through the charges. The numbers here are for the site Y2, on which the defect costs least in r²SCAN, to within 0.1 eV, in mid-gap.", "Aligned by the mean electrostatic potential, HSE06's valence-band top lies 0.72 eV below r²SCAN's, and its conduction-band bottom 0.36 eV above r²SCAN's, whose gap is 4.54 eV with the supercell's settings. Unless it is said below, a deep level stays put while those edges move, so its depth changes by that edge's shift.", "With r²SCAN, VASP also relaxed the states that are stable or nearly so in a larger supercell, of 160 atoms whose images lie 14.4 Å apart, and corrected them likewise. That changed their energies by +0.10 eV at +2, 0.00 eV at +1 with the hole trapped, 0.00 eV at 0, +0.02 eV at −1 and +0.11 eV at −2. The results include those changes, while the structures, the relaxation that follows a capture and any other state's energy are the first cell's. Counting from the valence-band top, the first cell alone gave (+2/+1) unsettled at 0.44 eV; (+1/0) at 0.71 eV; (0/−2) at 5.23 eV. Not all of that is settled.", "The charges' crossing (+2/0) lies 0.53 eV above the valence-band top.", "At a charge of 0, it has 6 O at 2.13 to 2.17 Å, where Y had 6 O at 2.23 to 2.27 Å. At a charge of −1, with one unpaired electron and 63% of the atoms' spin on one Sc and two Y, it has 6 O at 2.13 to 2.17 Å, where Y had 6 O at 2.23 to 2.27 Å. At a charge of +2, it has 6 O at 2.05 to 2.14 Å, where Y had 6 O at 2.23 to 2.27 Å, and lies 0.3 Å off the site, and 2 O atoms have moved 0.7 Å off their sites, and two O have formed a bond of 1.52 Å. At a charge of −2, it has 6 O at 2.11 to 2.19 Å, where Y had 6 O at 2.23 to 2.27 Å. At a charge of +1 the defect has the localised hole. It is shared by two O, which close from 2.86 to 2.55 Å and hold 40% and 35% of its orbital.", "These energies put the crystal 38 meV per atom above its competing phases of other formulas, so it is taken as level with them, which narrows the chemical potentials' range or fixes them.", "The following capture's numbers are only for information, and aren't settled, since the energy of one of its two charges isn't. At a charge of +1 the defect can capture an electron from the conduction-band bottom, which frees 4.91 eV. The atoms then move, by 1.9 amu^½ Å in mass-weighted distance, and give 1.10 eV to phonons, so the emission peaks at 3.81 eV. Of that relaxation, 0.33 eV is the correction for the cell's size, mostly for the ions' polarisation beyond it. The motion and its forces are only those within the cell. By the forces that set off that motion, the phonons' mean energy is 56 meV, and so the Huang–Rhys factor is 20. That makes the band 0.59 eV wide at half its height in the cold, and 0.66 eV at 300 K. The two states' parabolas cross 3.3 eV up, which is the classical barrier to capture without light. Any error in HSE06's gap passes into these energies.", "The levels on the other site are only for information, and are from r²SCAN's energies in the first supercell, counted from HSE06's valence-band top. On Y1 it costs as much in mid-gap, and has (+2/+1) at 0.57 eV; (+1/0) at 0.69 eV; (0/−1) at 5.31 eV; (−1/−2) at 5.31 eV; (−2/−3) at 5.45 eV; (−3/−4) at 5.59 eV.", "At a charge of −1, but for the move of the conduction-band bottom to HSE06's, electrons are bound hardly more deeply than in the perfect crystal, if at all, and may lie on the host. So that charge isn't counted. At a charge of −2, but for the move of the conduction-band bottom to HSE06's, electrons are bound hardly more deeply than in the perfect crystal, if at all, and may lie on the host. So that charge isn't counted. A hole traps itself beside it by 0.70 eV, and in the perfect crystal by 0.61 eV, so the defect hardly binds it, and the energy and levels at a charge of +1 aren't counted. Whether a charge more positive than 0 is stable isn't known, since that turns on an energy that this method can't give. Whether a charge more negative than 0 is stable isn't known, since that turns on an energy that this method can't give.", "These numbers aren't settled, and are only for information. With the Fermi level at the valence-band top, the formation energy came out at −1.03 eV at a charge of +2, −0.68 eV at +1, 5.29 eV at −1 and 10.60 eV at −2. A localised carrier's energy is from an orbital of the distorted cell without it, and moves with its band edge from r²SCAN to HSE06. Counted from the valence-band top, the runs put the level (+2/+1) at 0.35 eV, the level (+1/0) at 0.70 eV, the level (0/−1) at 5.26 eV and the level (−1/−2) at 5.31 eV.", "An electron that might trap itself beside it wasn't sought. This Sc has no valence electron left to give once the defect's charge is 0, so at +2 the further holes are on the host's atoms. Only the nearest neighbours are listed, so longer bonds may be left out. An element's sites are numbered in the order in which the structure lists them. HSE06 often makes so wide a gap too narrow, by a few tenths of an eV or, in the widest, by over 2 eV, so levels may lie further from one edge or both than is given, and one just inside the true gap may be missed. The edges' error also passes into the formation energies of charged states, and of those with a shallow or localised carrier.", "The remaining notes are on the crystal's structure and ground state.", "Another structure of this formula, one from the Materials Project in space group Pnma, lies 23 meV per atom below the crystal."]}, "run_times": {"this_property": ["Our DFT code, r²SCAN single point (40 atoms, 3×3×3 k-mesh): 17 s on 4 vCPUs (AMD EPYC).", "Our DFT code, HSE06 single point with band energies (40 atoms, 16 k-points, bands at 5 k-points): 5.4 min on 16 vCPUs (Intel Xeon).", "Our DFT code, r²SCAN single point with band energies (40 atoms, 32 k-points, bands at 4 k-points): 28 s on 4 vCPUs (Intel Xeon 6975P-C).", "Our DFT code, r²SCAN DFPT Γ-point phonons, permittivity and Born charges with their ground state (40 atoms, 3×3×3 k-mesh, further k-points of its own for the field's response): 7 s on one H100 GPU.", "pydefect, finite-size charge corrections, 82 runs: 1 to 5 s each on 4 vCPUs (AMD EPYC), summing to 3.8 min.", "Its runs, timed or not, include those on the perfect crystal, and any on an element, but not those behind its hull of competing phases."]}}